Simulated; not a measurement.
{"what": "the F 1s, Ga 2p and O 1s XPS lines at a defect", "defect": "a vacancy of O", "passivant": "2 F", "place": "2.5 Å into the amorphous InGa₃Zn₂O₈ from interface 1, amorphous InGa₃Zn₂O₈ under amorphous HfO₂", "stack": "amorphous HfO₂ on amorphous InGa₃Zn₂O₈", "series": ["XPS lines: 2 F at the O vacancy of amorphous InGa₃Zn₂O₈ in a stack of amorphous HfO₂ on amorphous InGa₃Zn₂O₈, by its depth at interface 1, amorphous InGa₃Zn₂O₈ under amorphous HfO₂"], "model": "The clean cell has 260 atoms and is 11.0 × 11.0 Å in the plane. It repeats 14 Å of amorphous InGa₃Zn₂O₈ and 12 Å of amorphous HfO₂, with no vacuum. The periodic stack has 14 Å of amorphous InGa₃Zn₂O₈ and 12 Å of amorphous HfO₂, with two abrupt interfaces and no hydrogen. Both glasses were melted and quenched together, with walls to keep their cations from mixing, on the learned potential NEP89, and then annealed on the learned potential PET-MAD, while a restraint kept the layers from polarising along the normal. This one was chosen from 8 that r²SCAN relaxed, by their energies, gaps, built-in fields and odd coordinations. It was quenched as InGaZnO₄, and Ga then replaced half of the In, evenly in depth and on the sites with fewer neighbours. r²SCAN aged it by keeping whichever of 601 local disturbances lowered it, and relaxed its atoms and its period at a fixed area. The glass rearranged on that replacement, with atoms moving by up to 2.3 Å, so a site may have other neighbours than in the InGaZnO₄ stack. It is one model of many possible local structures.", "method": "XPS binding energies by ΔSCF in VASP 6.6.1, with plane waves to 420 eV and PAW potentials, in the screened hybrid HSE06, the meta-GGA r²SCAN and the GGA PBEsol, each self-consistent. A binding energy is the total energy with one core electron taken from one atom, less the ground state's, with the atoms held. The valence electrons relax about the hole. The hole is spherical and has no spin, and the other core electrons are frozen, so there are no multiplets, spin–orbit splittings, satellites or widths. The structures were relaxed beforehand in our DFT code's HSE06. The runs have the one k-point (¼, ¼, ¼). The electron leaves the cell, and the hole's periodic images are removed by this study's own solution of Komsa and Pasquarello's model, with the layers' calculated optical permittivities. That leaves a lone hole at its nearest interface, with the thick layer on each side going on for ever, and with any layer of under 8.5 Å between them as it is. No layer has free carriers. The defect has the lowest form that a search found near its site, from starts that were built by rule or proposed by learned potentials. It's named as it was built, and its bonds show what it became. Only a few of the added and near atoms have a hole. Most near ones were picked for a bond to an added atom or for the largest change of their potential in our DFT code, so they aren't typical. Each charge has the spin that a search for lower electronic states found in our DFT code, and keeps it with the hole. Of the charges that stayed at the defect, those given are up to three that HSE06 has lowest as the Fermi level crosses the upper half of the gap of amorphous InGa₃Zn₂O₈, with the one at its top, and the neutral one of a bare O vacancy. None under −4 was tried, and those over +4 only for some impurities and added protons. The defect's own images are removed by that model too, with static permittivities, and its cell is lined up with the clean stack at the far atoms. The PAW files are F, Ga_d, Hf_sv_GW, In_d, O and Zn. VASP's warning from BRMIX comes once, as a charged cell's run starts from neutral atoms' densities, and is harmless there. Where mixing didn't settle, a run went on by direct minimisation, and any error from FEXCP is that first try's.", "known_errors": "Against measurements, this study's HSE06 values (r²SCAN's at metals) were off on average by 0.32 eV (28.4%) in 55 shifts of atoms at interfaces or defects (with the right sign in 50 of the 51 of 0.3 eV or more), 0.33 eV (12.1%) in 16 shifts between layers (with the right sign in 16 of the 16 of 0.3 eV or more) and 0.42 eV (42% of a typical shift of 1 eV) in 38 lines counted from another element's or from a metal's Fermi level. Our marks are 25% with nine right signs in ten for each of the first two groups, and 0.5 eV for the third. By those, the first misses. Without GeO₂'s values, whose miss led us to change Ge's PAW file, the first group was 0.29 eV (26.6%) off, and the first misses. 49 more measured values have no calculated one. A measured peak's assignment to a bonding is itself often inferred, and some were measured on another shell, as Ga's and Ge's 3d. Of the shifts in the first two groups, Ga's 6 were 0.39 eV (55%) off, too small; O's 12 were 0.50 eV (32.1%) off. As a test of the frozen core, HSE06's shifts between gas molecules were set against all-electron ΔSCF in PySCF: F 1s was, on average over 9 shifts, 0.05 eV (3%) off, mostly too large; Ga 2p was, on average over 2 shifts, 0.08 eV (5%) too large; O 1s was, on average over 15 shifts, 0.02 eV (1%) off. In r²SCAN, a cell of twice the area moved six shifts in three clean stacks by up to 0.04 eV (4% of a shift of 1 eV), and a 4 × 4 mesh of k-points by up to 0.01. A shift between two layers includes this model's interface dipole. Its error can only be judged from the band offsets, which have the functional's own error too. Over this study's defects the size checks average 0.02, 0.03 and 0.07 eV at charges 0, ±1 and ±2 (about 9, 3 and 6% of the initial-state changes), though far-reaching forms have none. At ±3 and ±4, where few have one, the correction for the defect's images averages 0.4 eV (25%). No higher charge has one, so those are the least sure. ", "conventions": "A shift is positive where the binding energy is higher, and counts from a layer's mean line in the clean stack: Ga 2p and O 1s from that of the amorphous InGa₃Zn₂O₈ and O 1s from that of the amorphous HfO₂. A mean line is that of the layer's regular inner atoms, with their mean initial state and the mean screening of up to three of them. A shift's initial-state part is that of the core's Kohn–Sham level in the ground state, and its final-state part is the rest, which comes from how the hole is screened. Where both layers have an element, each atom's shift counts from the layer in which it lies. No shift between the two layers is given, since this model's interface dipole is probably far from a real stack's. Each binding energy is calculated as a difference from the same line in a gas, and put on an absolute scale by the measured F 1s at 694.23 eV in HF (as given in Huang, J. Chem. Theory Comput., 20, 7990, 2024) and O 1s at 539.9 eV in H₂O (as given in Huang, J. Chem. Theory Comput., 20, 7990, 2024). A shift uses no measured value. The valence edge of amorphous InGa₃Zn₂O₈ is its bulk's, at the layer's middle in the clean stack, in each functional's own bands, and a crystal's includes spin–orbit coupling. Its distance from this cell's last filled level is our DFT code's, with r²SCAN's for PBEsol. A measurement from the Fermi level is higher by that level's height over the edge. An IAO charge is an atom's charge in our DFT code's intrinsic atomic orbitals, in HSE06, without the hole. Atoms keep their numbers in the clean stack. A depth counts from the plane that divides two layers, which an interface's own atoms can lie on either side of. Interface 1 is amorphous InGa₃Zn₂O₈ under amorphous HfO₂. Interface 2 is amorphous InGa₃Zn₂O₈ over amorphous HfO₂. Added atoms follow the last. A change is an atom's binding energy with the defect, less its own in the clean stack. Places in Å count from the defect's centre, with z across the layers.", "mean_lines_of_the_clean_stack": [{"line": "Ga 2p", "layer": "amorphous InGa₃Zn₂O₈", "inner_atoms": 17, "of_which_a_hole_counts_in_the_mean": 3, "shift_eV": "the zero", "Ga 2p binding energy from the valence edge of amorphous InGa₃Zn₂O₈, less that of gaseous GaCl₃ from the vacuum, eV": {"HSE06": -11.01, "r²SCAN": -10.26, "PBEsol": -10.03}, "standard_deviation_of_their_initial_state_shifts_in_PBEsol_eV": 0.29, "slope_of_the_layer's_initial_state_shifts_along_z_in_PBEsol_eV_per_nm": 0.4, "part of the line that is screening by the other layers, in the continuum model, eV": -0.01}, {"line": "O 1s", "layer": "amorphous InGa₃Zn₂O₈", "inner_atoms": 45, "of_which_a_hole_counts_in_the_mean": 3, "shift_eV": "the zero", "O 1s binding energy from the valence edge of amorphous InGa₃Zn₂O₈, eV": {"HSE06": 528.02, "r²SCAN": 528.84, "PBEsol": 529.15}, "standard_deviation_of_their_initial_state_shifts_in_PBEsol_eV": 0.37, "slope_of_the_layer's_initial_state_shifts_along_z_in_PBEsol_eV_per_nm": 0.4, "part of the line that is screening by the other layers, in the continuum model, eV": -0.01}, {"line": "O 1s", "layer": "amorphous HfO₂", "inner_atoms": 43, "of_which_a_hole_counts_in_the_mean": 3, "shift_eV": "the zero", "standard_deviation_of_their_initial_state_shifts_in_PBEsol_eV": 0.21, "slope_of_the_layer's_initial_state_shifts_along_z_in_PBEsol_eV_per_nm": 0.06, "part of the line that is screening by the other layers, in the continuum model, eV": 0.01}], "the_same_atoms_in_the_clean_stack": [{"atom": "Ga21", "place": "2.0 Å into the amorphous InGa₃Zn₂O₈ from interface 1", "bonds_angstrom": {"O85": 1.812, "O197": 1.911, "O251": 1.94, "O213": 1.971, "O227": 2.027}, "iao_charge": 1.03, "Ga 2p shift, eV": {"HSE06": -0.52, "r²SCAN": -0.51, "PBEsol": -0.47}, "parts_of_PBEsol's_shift_eV": {"initial_state": -0.47, "final_state": 0.0}}, {"atom": "O85", "place": "0.3 Å into the amorphous InGa₃Zn₂O₈ from interface 1", "bonds_angstrom": {"Ga21": 1.812, "Zn41": 1.922, "Zn57": 1.926}, "bond_angles_degrees": [98, 124, 134], "iao_charge": -1.11, "O 1s shift, eV": {"HSE06": -1.03, "r²SCAN": -0.95, "PBEsol": -0.85}, "parts_of_PBEsol's_shift_eV": {"initial_state": -0.86, "final_state": 0.01}}], "with_the_defect": [{"charge": "0", "net_spin_moment_mu_B": 0, "Fermi levels at which our DFT code's HSE06 has it lowest of the charges that stayed at the defect, in eV over the valence edge of amorphous InGa₃Zn₂O₈ where that layer comes nearest, in a gap of 2.86 eV": [0.0, 2.86], "place": "2.4 Å into the amorphous InGa₃Zn₂O₈ from interface 1", "new_bonds_angstrom": {"Ga12–F261": 1.92, "Ga12–F262": 1.93, "Ga20–F262": 1.99, "In26–F261": 2.09}, "atoms_with_a_hole": [{"atom": "F261", "which": "added", "place": "2.5 Å into the amorphous InGa₃Zn₂O₈ from interface 1", "bonds_angstrom": {"Ga12": 1.924, "In26": 2.091}, "bond_angles_degrees": [131], "iao_charge": -0.51, "F 1s binding energy from the valence edge of amorphous InGa₃Zn₂O₈, eV": {"HSE06": 682.59, "r²SCAN": 683.47, "PBEsol": 683.51}}, {"atom": "F262", "which": "added", "place": "2.2 Å into the amorphous InGa₃Zn₂O₈ from interface 1", "bonds_angstrom": {"Ga12": 1.932, "Ga20": 1.991}, "bond_angles_degrees": [102], "iao_charge": -0.47, "F 1s binding energy from the valence edge of amorphous InGa₃Zn₂O₈, eV": {"HSE06": 682.32, "r²SCAN": 683.22, "PBEsol": 683.35}}, {"atom": "Ga21", "which": "2.3 Å from the defect's centre", "place": "2.0 Å into the amorphous InGa₃Zn₂O₈ from interface 1", "bonds_angstrom": {"O85": 1.787, "O213": 1.87, "O197": 1.886, "O251": 1.916}, "iao_charge": 1.05, "Ga 2p shift, eV": {"HSE06": -0.17, "r²SCAN": -0.15, "PBEsol": -0.15}, "parts_of_PBEsol's_shift_eV": {"initial_state": -0.15, "final_state": 0.0}, "change_eV": {"HSE06": 0.36, "r²SCAN": 0.36, "PBEsol": 0.32}, "parts_of_PBEsol's_change_eV": {"initial_state": 0.31, "final_state": 0.01}}, {"atom": "O85", "which": "2.5 Å from the defect's centre", "place": "0.5 Å into the amorphous InGa₃Zn₂O₈ from interface 1", "bonds_angstrom": {"Ga21": 1.787, "Zn41": 1.934, "Zn57": 1.938}, "bond_angles_degrees": [100, 126, 134], "iao_charge": -1.11, "O 1s shift, eV": {"HSE06": -0.6, "r²SCAN": -0.54, "PBEsol": -0.48}, "parts_of_PBEsol's_shift_eV": {"initial_state": -0.6, "final_state": 0.12}, "change_eV": {"HSE06": 0.43, "r²SCAN": 0.41, "PBEsol": 0.38}, "parts_of_PBEsol's_change_eV": {"initial_state": 0.26, "final_state": 0.12}}], "near_atoms_angstrom": {"F261": [-0.74, -0.73, -0.08], "F262": [1.13, 0.73, 0.19], "Ga12": [1.09, -1.02, -0.62], "Ga21": [-0.59, 2.2, 0.38], "O85": [-0.88, 1.29, 1.89], "O112": [1.58, -0.02, -2.14], "In26": [-2.43, -0.16, -1.17], "O197": [0.33, 2.58, -1.22], "O196": [0.46, -2.75, -0.91], "O251": [-2.1, 1.91, -0.78], "O212": [2.46, -1.55, 0.48], "Ga20": [2.1, 1.8, -1.18], "Zn57": [0.46, 0.76, 3.18], "O237": [2.25, 0.64, 2.41], "Zn51": [-1.16, -3.23, 0.33], "O191": [-3.52, -0.18, 0.58], "O95": [-2.6, -2.15, -1.84], "O82": [2.61, 2.8, 0.59], "O218": [3.75, 0.94, -0.67], "O257": [-2.28, -2.72, 1.73], "Ga15": [3.62, 1.2, 1.23]}, "PBEsol's initial-state changes of the near atoms' lines, with no hole, eV": {"Ga12 2p": 0.18, "Ga21 2p": 0.31, "O85 1s": 0.26, "O112 1s": -0.08, "In26 3d": 0.14, "O197 1s": 0.04, "O196 1s": -0.12, "O251 1s": 0.15, "O212 1s": -0.01, "Ga20 2p": -0.18, "Zn57 2p": 0.18, "O237 1s": -0.01, "Zn51 2p": 0.06, "O191 1s": 0.07, "O95 1s": -0.1, "O82 1s": -0.12, "O218 1s": -0.08, "O257 1s": 0.03, "Ga15 2p": 0.04}}], "agreement_of_the_functionals_on_the_changes": {"margin": 0.1, "all methods": {"on_each_atom's_sign": {"agree": 2, "disagree": 0}, "on_each_pair's_order": {"agree": 0, "disagree": 0, "too_close_to_tell": 1}}, "r²SCAN against HSE06": {"on_each_atom's_sign": {"agree": 2, "disagree": 0}, "on_each_pair's_order": {"agree": 0, "disagree": 0, "too_close_to_tell": 1}, "mean_difference": -0.01, "mean_absolute_difference_as_percent_of_the_mean_size": 2.5, "mean_absolute_difference_in_changes_between_atoms_as_percent_of_their_mean_size": null}, "PBEsol against HSE06": {"on_each_atom's_sign": {"agree": 2, "disagree": 0}, "on_each_pair's_order": {"agree": 0, "disagree": 0, "too_close_to_tell": 1}, "mean_difference": -0.045, "mean_absolute_difference_as_percent_of_the_mean_size": 11.4, "mean_absolute_difference_in_changes_between_atoms_as_percent_of_their_mean_size": null}}, "median minutes for one hole on 32 CPUs, with each functional starting from the last one's orbitals": {"PBEsol": 9.9, "r²SCAN": 8.8, "HSE06": 101.3}, "run_times": ["single points of the ground state in VASP, in PBEsol, then r²SCAN, then HSE06, 2 runs (260 to 261 atoms): 8,648 to 9,254 s each on 32 vCPUs (AMD EPYC).", "single points with a core hole in VASP, in PBEsol, then r²SCAN, then HSE06, 15 runs (260 to 261 atoms): 4,574 to 9,858 s each on 32 vCPUs (AMD EPYC, Intel Xeon)."]}